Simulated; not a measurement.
{"formula": "Ru2MnGe", "space_group": "Fm-3m", "property": "formation and cohesive energy", "units": {"formation energy": "eV per atom", "cohesive energy": "eV per atom"}, "notes": ["These energies are for 0 K, without zero-point motion, and without spin–orbit coupling unless their method names it.", "The starting structure is a calculated one from the Materials Cloud three-dimensional crystals database, as copied in the data set Massive Atomic Diversity, with 4 atoms in the primitive cell.", "Each ground state has the lowest of a few collinear magnetic orders, which needn't be the real crystal's.", "A method without structure_from relaxed the crystal itself. Its time sums all of its runs on this crystal, with any search of magnetic orders. A method with structure_from starts from that ground state, whose runs its time leaves out, and so does one with relaxed_again_from, which then relaxes the crystal by its own method. Runs on elements and free atoms, which many crystals share, are mostly left out too. Machines differ, so like runs' times can differ severalfold. K-points are counted before symmetry."], "calculated": {"learned potentials": [{"method": "MACE-MPA-0 (a learned potential that was trained on PBE), at its own relaxed structure and not DFT's", "program": "UPET 0.3.1; MACE 0.3.16; ASE 3.30", "values": {"formation energy": -0.273}, "vCPU_hours": 0.45, "longest_run": "The learned potentials MACE-MPA-0, PET-MAD, PET-OMat and PET-OMATPES, relaxation in each (40 atoms): 77 s on 4 vCPUs (Intel Xeon)", "time_is_shared_with": ["PET-OMATPES", "PET-OMat"]}, {"method": "PET-OMat (a learned potential that was trained on PBE), at its own relaxed structure and not DFT's", "program": "UPET 0.3.1; MACE 0.3.16; ASE 3.30", "values": {"formation energy": -0.244}, "vCPU_hours": 0.45, "longest_run": "The learned potentials MACE-MPA-0, PET-MAD, PET-OMat and PET-OMATPES, relaxation in each (40 atoms): 77 s on 4 vCPUs (Intel Xeon)", "time_is_shared_with": ["PET-OMATPES", "MACE-MPA-0"]}, {"method": "PET-OMATPES (a learned potential that was trained on r²SCAN), at its own relaxed structure and not DFT's", "program": "UPET 0.3.1; MACE 0.3.16; ASE 3.30", "notes": ["In our tests against r²SCAN, PET-OMATPES's formation energies were typically 0.05 eV too low for each Mn (with a scatter of 0.07)."], "values": {"formation energy": -0.385}, "vCPU_hours": 0.45, "longest_run": "The learned potentials MACE-MPA-0, PET-MAD, PET-OMat and PET-OMATPES, relaxation in each (40 atoms): 77 s on 4 vCPUs (Intel Xeon)", "time_is_shared_with": ["PET-OMat", "MACE-MPA-0"]}], "the local density approximation": [{"method": "LDA", "program": "our DFT code", "notes": ["Its PAW files were made for PBE, and in tests two programs' LDA formation energies typically differed by 0.01 eV per atom, and by 0.02 in oxides."], "values": {"formation energy": -0.167}, "magnetic_order": "antiferromagnetic", "vCPU_hours": 0.18, "longest_run": "Our DFT code, LDA single point with band energies (8 atoms, 864 k-points, bands at 213 k-points, spin-polarised): 14 s on 16 vCPUs (Intel Xeon)"}], "GGAs": [{"method": "AM05", "program": "VASP 6.6.1", "values": {"formation energy": -0.254}, "magnetic_order": "antiferromagnetic", "notes_on_the_results": {"notes": ["Its formation energy is from hcp Ru (space group P6_3/mmc), fcc Mn (space group Fm-3m, not its usual form) and Ge (space group Fd-3m)."]}}, {"method": "BLYP", "program": "our DFT code", "values": {"formation energy": -0.131}, "magnetic_order": "antiferromagnetic", "vCPU_hours": 0.16, "longest_run": "Our DFT code, BLYP relaxation (4 atoms, 16×16×16 k-mesh, spin-polarised, 4 steps): 16 s on 4 vCPUs (AMD EPYC)"}, {"method": "PBE", "program": "VASP 6.6.1", "values": {"formation energy": -0.239}, "magnetic_order": "antiferromagnetic"}, {"method": "PBE", "program": "our DFT code", "values": {"formation energy": -0.243}, "magnetic_order": "antiferromagnetic", "vCPU_hours": 0.18, "longest_run": "Our DFT code, PBE single point (16 atoms, 216 k-points, spin-polarised, light settings): 13 s on 4 vCPUs (AMD EPYC)"}, {"method": "PBEsol", "program": "our DFT code", "values": {"formation energy": -0.235}, "magnetic_order": "antiferromagnetic", "vCPU_hours": 0.21, "longest_run": "Our DFT code, PBEsol single point with band energies (8 atoms, 864 k-points, bands at 213 k-points, spin-polarised): 17 s on 16 vCPUs (AMD EPYC)"}, {"method": "PBEsol", "program": "VASP 6.6.1", "values": {"formation energy": -0.231}, "magnetic_order": "antiferromagnetic"}, {"method": "revPBE", "program": "our DFT code", "values": {"formation energy": -0.258}, "magnetic_order": "antiferromagnetic", "vCPU_hours": 0.18, "longest_run": "Our DFT code, revPBE single point with band energies (8 atoms, 864 k-points, bands at 213 k-points, spin-polarised): 19 s on 16 vCPUs (AMD EPYC)"}, {"method": "RPBE", "program": "our DFT code", "values": {"formation energy": -0.264}, "magnetic_order": "antiferromagnetic", "vCPU_hours": 0.17, "longest_run": "Our DFT code, RPBE single point with band energies (8 atoms, 864 k-points, bands at 213 k-points, spin-polarised): 18 s on 16 vCPUs (AMD EPYC)"}], "GGAs with dispersion forces": [{"method": "BEEF-vdW", "program": "VASP 6.6.1", "values": {"formation energy": -0.286}, "magnetic_order": "antiferromagnetic"}, {"method": "optB86b-vdW", "program": "VASP 6.6.1", "values": {"formation energy": -0.246}, "magnetic_order": "antiferromagnetic"}, {"method": "optB88-vdW", "program": "VASP 6.6.1", "values": {"formation energy": -0.215}, "magnetic_order": "antiferromagnetic"}, {"method": "PBE+D3", "program": "our DFT code", "values": {"formation energy": -0.29}, "magnetic_order": "antiferromagnetic", "vCPU_hours": 0.22, "longest_run": "Our DFT code, PBE+D3 single point with band energies (8 atoms, 864 k-points, bands at 213 k-points, spin-polarised): 23 s on 16 vCPUs (Intel Xeon)"}, {"method": "rev-vdW-DF2", "program": "VASP 6.6.1", "values": {"formation energy": -0.23}, "magnetic_order": "antiferromagnetic"}, {"method": "revPBE+D3", "program": "our DFT code", "values": {"formation energy": -0.332}, "magnetic_order": "antiferromagnetic", "vCPU_hours": 0.21, "longest_run": "Our DFT code, revPBE+D3 single point with band energies (8 atoms, 864 k-points, bands at 213 k-points, spin-polarised): 17 s on 16 vCPUs (AMD EPYC)"}, {"method": "rVV10", "program": "VASP 6.6.1", "values": {"formation energy": -0.191}, "magnetic_order": "antiferromagnetic"}, {"method": "vdW-DF-cx", "program": "VASP 6.6.1", "values": {"formation energy": -0.259}, "magnetic_order": "antiferromagnetic", "notes_on_the_results": {"notes": ["Its formation energy is from hcp Ru (space group P6_3/mmc), antiferromagnetic fcc Mn (space group Fm-3m, not its usual form) and Ge (space group Fd-3m)."]}}, {"method": "vdW-DF2", "program": "VASP 6.6.1", "values": {"formation energy": -0.106}, "magnetic_order": "antiferromagnetic"}, {"method": "vdW-DF3-opt2", "program": "VASP 6.6.1", "values": {"formation energy": -0.227}, "magnetic_order": "antiferromagnetic", "notes_on_the_results": {"notes": ["Its formation energy is from hcp Ru (space group P6_3/mmc), antiferromagnetic fcc Mn (space group Fm-3m, not its usual form) and Ge (space group Fd-3m)."]}}, {"method": "BEEF-vdW, with its ensemble's spread", "program": "VASP 6.6.1", "relaxed_again_from": "r²SCAN", "magnetic_order_of_its_ground_state": "antiferromagnetic", "uncertainty_of_the_calculation": {"formation energy": 0.11}, "values": {"formation energy": -0.286}}], "meta-GGAs": [{"method": "LAK", "program": "VASP 6.6.1", "values": {"formation energy": -0.37}, "magnetic_order": "antiferromagnetic"}, {"method": "MS2", "program": "VASP 6.6.1", "notes": ["In our tests on magnetic metals, MS2's runs in VASP on one structure settled in states up to 0.17 eV per atom apart."], "values": {"formation energy": -0.397}, "magnetic_order": "antiferromagnetic", "notes_on_the_results": {"notes": ["Its formation energy is from hcp Ru (space group P6_3/mmc), antiferromagnetic distorted δ-Mn (space group I4/mmm, not its usual form) and Ge (space group Fd-3m)."]}}, {"method": "OFR2", "program": "VASP 6.6.1", "notes": ["In our tests this functional took one or more elements, which it isn't run on, to energies that seem too low by over 0.1 eV per atom. A compound could do the same."], "values": {"formation energy": -0.278}, "magnetic_order": "antiferromagnetic"}, {"method": "revTPSS", "program": "VASP 6.6.1", "notes": ["In our tests this functional took one or more elements, which it isn't run on, to energies that seem too low by over 0.1 eV per atom. A compound could do the same."], "values": {"formation energy": -0.352}, "magnetic_order": "antiferromagnetic"}, {"method": "r²SCAN", "program": "our DFT code", "values": {"formation energy": -0.352, "cohesive energy": 5.28}, "magnetic_order": "antiferromagnetic", "vCPU_hours": 0.31, "longest_run": "Our DFT code, r²SCAN single point with band energies (8 atoms, 864 k-points, bands at 213 k-points, spin-polarised): 33 s on 16 vCPUs (Intel Xeon)", "notes_on_the_results": {"notes": ["Its formation energy is from hcp Ru (space group P6_3/mmc), antiferromagnetic δ-Mn (space group Im-3m, lower in r²SCAN than its usual form) and Ge (space group Fd-3m)."]}}, {"method": "r²SCAN", "program": "VASP 6.6.1", "values": {"formation energy": -0.353, "cohesive energy": 5.27}, "magnetic_order": "antiferromagnetic", "notes_on_the_results": {"notes": ["Its formation energy is from hcp Ru (space group P6_3/mmc), antiferromagnetic δ-Mn (space group Im-3m, lower in r²SCAN than its usual form) and Ge (space group Fd-3m)."]}}, {"method": "r²SCAN", "program": "ABINIT 10.8.3", "values": {"formation energy": -0.345}, "magnetic_order": "antiferromagnetic", "notes_on_the_results": {"notes": ["Its formation energy is from hcp Ru (space group P6_3/mmc), antiferromagnetic δ-Mn (space group Im-3m, lower in r²SCAN than its usual form) and Ge (space group Fd-3m)."]}}, {"method": "r²SCAN+D3", "program": "our DFT code", "values": {"formation energy": -0.378}, "magnetic_order": "antiferromagnetic", "vCPU_hours": 0.38, "longest_run": "Our DFT code, r²SCAN+D3 single point with band energies (8 atoms, 864 k-points, bands at 213 k-points, spin-polarised): 40 s on 16 vCPUs (Intel Xeon)"}, {"method": "r²SCAN+D4", "program": "our DFT code", "values": {"formation energy": -0.37}, "magnetic_order": "antiferromagnetic", "vCPU_hours": 0.26, "longest_run": "Our DFT code, r²SCAN+D4 single point (16 atoms, 216 k-points, spin-polarised, light settings): 19 s on 4 vCPUs (AMD EPYC)"}, {"method": "r²SCAN+rVV10", "program": "our DFT code", "values": {"formation energy": -0.37, "cohesive energy": 5.6}, "magnetic_order": "antiferromagnetic", "vCPU_hours": 0.3, "longest_run": "Our DFT code, r²SCAN+rVV10 single point with band energies (8 atoms, 864 k-points, bands at 213 k-points, spin-polarised): 14 s on 16 vCPUs (AMD EPYC)", "notes_on_the_results": {"notes": ["Its formation energy is from hcp Ru (space group P6_3/mmc), antiferromagnetic δ-Mn (space group Im-3m, lower in r²SCAN+rVV10 than its usual form) and Ge (space group Fd-3m)."]}}, {"method": "SCAN", "program": "VASP 6.6.1", "values": {"formation energy": -0.39}, "magnetic_order": "antiferromagnetic"}], "hybrid functionals": [{"method": "B3LYP", "program": "our DFT code", "values": {"formation energy": -0.337}, "magnetic_order": "antiferromagnetic", "vCPU_hours": 7.2, "longest_run": "Our DFT code, B3LYP relaxation (8 atoms, 256 k-points, spin-polarised, 5 steps): 12 min on 16 vCPUs (Intel Xeon)"}, {"method": "HSE06", "program": "our DFT code", "values": {"formation energy": -0.425}, "magnetic_order": "antiferromagnetic", "vCPU_hours": 4.1, "longest_run": "Our DFT code, HSE06 relaxation (8 atoms, 256 k-points, spin-polarised, 4 steps): 4.8 min on 16 vCPUs (AMD EPYC)"}, {"method": "HSEsol", "program": "our DFT code", "values": {"formation energy": -0.455}, "magnetic_order": "antiferromagnetic", "vCPU_hours": 6.6, "longest_run": "Our DFT code, HSEsol relaxation (8 atoms, 256 k-points, spin-polarised, 5 steps): 12 min on 16 vCPUs (AMD EPYC)"}, {"method": "PBE0", "program": "our DFT code", "values": {"formation energy": -0.451}, "magnetic_order": "antiferromagnetic", "vCPU_hours": 9.5, "longest_run": "Our DFT code, PBE0 relaxation (8 atoms, 256 k-points, spin-polarised, 4 steps): 15 min on 16 vCPUs (Intel Xeon)"}, {"method": "r²SCAN0", "program": "our DFT code", "values": {"formation energy": -0.46}, "magnetic_order": "antiferromagnetic", "vCPU_hours": 8.7, "longest_run": "Our DFT code, r²SCAN0 relaxation (8 atoms, 256 k-points, spin-polarised, 5 steps): 11 min on 16 vCPUs (AMD EPYC)"}, {"method": "r²SCANh", "program": "our DFT code", "values": {"formation energy": -0.396}, "magnetic_order": "antiferromagnetic", "vCPU_hours": 4.2, "longest_run": "Our DFT code, r²SCANh relaxation (8 atoms, 256 k-points, spin-polarised, 4 steps): 4.8 min on 16 vCPUs (AMD EPYC)"}], "the RPA": [{"method": "RPA", "program": "VASP 6.6.1", "structure_from": "r²SCAN", "magnetic_order_of_its_ground_state": "antiferromagnetic", "qualified_as": {"formation energy": "from α-Mn"}, "uncertainty_of_the_calculation": {"formation energy": 0.04, "cohesive energy": 0.14}, "notes": ["In our two tests on magnetic alloys the RPA was no surer than r²SCAN.", "The RPA's orbitals, r²SCAN's and not PBEsol's, were chosen here partly because they matched measured energies and volumes slightly better, in tests that may have included this crystal."], "values": {"formation energy": -0.31, "cohesive energy": 5.18}}]}, "without_a_value": [{"methods": ["PBE+U in our DFT code"], "why": "Our set-up doesn't run it: PBE+U's Hubbard U and elements' energies were fitted to oxides, and don't hold in an alloy."}, {"methods": ["r²SCAN-L in VASP"], "why": "Our set-up doesn't run it."}, {"methods": ["AFQMC on cohesion, on r²SCAN in our DFT code"], "why": "Our set-up doesn't run it: As it's set up here, AFQMC walks closed shells at one k-point, so it takes only an insulator without moments, and this crystal isn't one."}, {"methods": ["diffusion Monte Carlo on cohesion, on r²SCAN in our DFT code"], "why": "Our set-up doesn't run it: As it's set up here, diffusion Monte Carlo takes only an insulator without moments, and this crystal isn't one."}], "notes_on_the_results": {"notes_on_several_methods": [{"methods": ["BLYP", "PBE", "PBEsol", "revPBE", "RPBE", "BEEF-vdW"], "note": "Its formation energy is from hcp Ru (space group P6_3/mmc), α-Mn (space group I-43m, taken as ferrimagnetic, unlike the real metal) and Ge (space group Fd-3m)."}, {"methods": ["optB86b-vdW", "optB88-vdW", "PBE+D3", "rev-vdW-DF2", "revPBE+D3", "rVV10", "vdW-DF2", "OFR2", "revTPSS"], "note": "Its formation energy is from hcp Ru (space group P6_3/mmc), antiferromagnetic γ-Mn (space group I4/mmm, not its usual form) and Ge (space group Fd-3m)."}, {"methods": ["LAK", "r²SCAN+D3", "r²SCAN+D4", "SCAN", "B3LYP", "HSE06", "HSEsol", "PBE0", "r²SCAN0", "r²SCANh"], "note": "Its formation energy is from hcp Ru (space group P6_3/mmc), antiferromagnetic δ-Mn (space group Im-3m, not its usual form) and Ge (space group Fd-3m)."}]}}